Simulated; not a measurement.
{"formula": "Cs3Re2NCl10", "space_group": "I4/mmm", "property": "relaxed structure and formation energy", "method": {"name": "r²SCAN+rVV10", "program": "dft"}, "notes": ["A learned potential took the relaxation's first steps, and DFT finished it. No distortion of lower symmetry was looked for, except any that an order of spins or orbitals brings, so the crystal may be unstable against one.", "The values with spin–orbit coupling rest on a further run, with no atom moved and the spins started along c. All the others leave it out.", "The hull is built from a list of measured and predicted phases of these elements, in the same method. Most of those were relaxed by a learned potential and then loosely by DFT, which in a few left the potential's cell as it was.", "In our tests the cohesive energies of 22 transition metals missed by 0.4 eV per atom on average, and a compound carries its elements' errors in proportion.", "A label such as Cs1 counts that element's sites, in the structure's order.", "The formation energy is relative to bcc Cs, hcp Re, N₂ molecules and Cl₂ molecules.", "Our list of phases has no other structure of this formula, so none was compared.", "Its gap is called direct or indirect in the zone of the magnetic cell, which is twice as large as the crystal's primitive cell and folds its bands.", "Without a U, the gap in r²SCAN+rVV10 of a compound with moments on an open d shell can be several times too narrow.", "With spin–orbit coupling a gap in r²SCAN+rVV10 is usually too narrow, so it needn't be nearer the real one than the gap without.", "The magnetic orders were compared without spin–orbit coupling, which is strong on Re, and can change which is lowest.", "r²SCAN+rVV10 can choose the wrong magnetic order, or give one to a crystal that really has none."], "caution": "Some of these results are doubtful; see the notes after them.", "values": {"formation_energy_eV_per_atom": -1.516, "energy_above_hull_meV_per_atom": 14, "cohesive_energy_eV_per_atom": 3.78, "band_gap_eV": 1.21, "gap_is_direct": false, "least_direct_gap_eV": 1.26, "density_g_per_cm3": 4.01, "volume_Å3_per_atom": 29.53, "magnetic_order": "antiferromagnetic", "kind_of_order_is_decided_in_this_method": true, "net_moment_μB_per_formula_unit": 0.0, "formation_energy_with_spin_orbit_eV_per_atom": -1.508, "band_gap_with_spin_orbit_eV": 1.04, "dimensions_of_bonding": 3, "is_polar": false, "nearest_neighbours_Å": {"Re–N": 1.8, "Re–Cl": 2.36, "Cs–Cl": 3.45}, "neighbours": {"Cs1": "8 Cl at 3.45 Å [CsCl₈ cube]", "Cs2": "12 Cl (8 at 3.57 and 4 at 3.68 Å) [CsCl₁₂ cuboctahedron]", "Re": "1 N at 1.80 Å and 5 Cl (4 at 2.36 and 1 at 2.47 Å) [ReNCl₅ octahedron, uneven bonds, angles 87 to 93°]", "N": "2 Re at 1.80 Å (180° apart)", "Cl1": "1 Re at 2.47 Å and 4 Cs at 3.68 Å", "Cl2": "1 Re at 2.36 Å and 3 Cs (1 at 3.45 and 2 at 3.57 Å)"}, "shortest_distances_of_other_pairs_Å": {"Re–Re": 3.59}, "lowest_mixture_of_other_formulas": [{"formula": "Cs2ReCl6", "space_group": "Fm-3m", "share_of_atoms": 0.844, "formation_energy_eV_per_atom": -1.718, "structure_is_from": "the Materials Project"}, {"formula": "ReCl3", "space_group": "R-3m", "share_of_atoms": 0.083, "formation_energy_eV_per_atom": -0.916, "structure_is_from": "the Materials Project"}, {"formula": "N2", "space_group": "P4_2/mnm", "share_of_atoms": 0.059, "formation_energy_eV_per_atom": -0.047, "structure_is_from": "the Materials Project"}, {"formula": "Re3N", "space_group": "P-6m2", "share_of_atoms": 0.014, "formation_energy_eV_per_atom": -0.141, "structure_is_from": "the Materials Project"}], "energy_above_that_mixture_meV_per_atom": 14}, "structure": {"cell": {"a": 7.367, "c": 17.412}, "sites": [["Cs", "2a", 0, 0, 0], ["Cs", "4d", 0, 0.5, 0.25], ["Re", "4e", 0, 0, 0.3969], ["N", "2b", 0, 0, 0.5], ["Cl", "4e", 0, 0, 0.2551], ["Cl", "16m", 0.2258, 0.2258, 0.3893]], "relaxed_in": "r²SCAN+rVV10", "before_relaxation": {"source": "a calculated one, made by putting other elements into a structure from the Materials Project or the Crystallography Open Database and relaxing it with the learned potential PET-OMat", "space_group": "I4/mmm", "cell": {"a": 7.635, "c": 18.049}, "sites": [["Cs", "2a", 0, 0, 0], ["Cs", "4d", 0, 0.5, 0.25], ["Re", "4e", 0, 0, 0.3995], ["N", "2b", 0, 0, 0.5], ["Cl", "4e", 0, 0, 0.2609], ["Cl", "16m", 0.2193, 0.2193, 0.3913]]}}, "notes_on_the_results": {"notes": ["Through its 1 N and 5 Cl, Re shares a corner with 1 Re (Re–N–Re 180°). That count leaves out Cs.", "Its band edges weren't searched for again with spin–orbit coupling, so its gap with that may be too wide."], "on_the_method": {"known_error": "On compounds with a large volume per atom in our tests, it missed measured formation enthalpies by 0.06 eV per atom and volumes by 1.7% on average. Its competing phases and elements may have used any of our builds. Put on one zero, their energies agreed within 0.13 meV per atom in nine of ten, but about one magnetic run in fifty ended in another state."}}, "run_times": {"relaxation_and_ground_state": ["The learned potential PET-MAD, first guess at the structure, which DFT may not use (16 atoms): 13 s on 4 vCPUs (Intel Xeon).", "r²SCAN+rVV10 single point, 7 runs: from 13 s (16 atoms, 16 k-points, spin-polarised, light settings) to 49 s (32 atoms, 8 k-points, spin-polarised, light settings) on 4 vCPUs (Intel Xeon), summing to 3.3 min.", "r²SCAN+rVV10 single point, 8 runs (spin-polarised): from 6 s (16 atoms, 75 k-points) to 39 s (32 atoms, 64 k-points) on 16 vCPUs, summing to 2.2 min.", "r²SCAN+rVV10 relaxation, 2 runs (16 atoms, spin-polarised): 15 s (36 k-points, 2 steps) and 21 s (3×3×3 k-mesh, 6 steps) on 16 vCPUs (Intel Xeon).", "r²SCAN+rVV10 single point with band energies, 4 runs (32 atoms, spin-polarised): from 10 s (8 k-points, bands at 10 k-points) to 27 s (64 k-points, bands at 36 k-points) on 16 vCPUs (AMD EPYC), summing to 77 s.", "r²SCAN+rVV10+SOC single point with band energies (32 atoms, 8 k-points, bands at 10 k-points): 75 s on 16 vCPUs (Intel Xeon).", "Together these used 1.7 vCPU-hours."]}}